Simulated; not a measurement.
{"formula": "CoB", "space_group": "Pnma", "property": "Bader charges", "method": {"name": "r²SCAN, with Bader's analysis of the density", "program": "our DFT code", "known_error": "In our tests on over 100 crystals, our DFT code's and VASP's mean charges of an element differed by 0.01 e in the median, and by about 0.3 e at most, in perchlorates, where our DFT code's match a calculation with all the electrons."}, "notes": ["A Bader charge is not an oxidation state: in a salt it's usually smaller, and in an alloy it also counts how the atoms share the space.", "Our own script averages the atoms' charges, and gives any maximum of the density on a bond between two like atoms of a non-metal or metalloid to those atoms.", "Electrons between the atoms, as in an electride, count as an atom's unless the density has a maximum there."], "caution": "The crystal's structure or ground state is in some doubt; see the notes after the results.", "values": {"mean_charges_e": {"Co": 0.23, "B": -0.23}, "mean_basin_volumes_Å3": {"Co": 8.7, "B": 6.4}}, "structure": {"cell": {"a": 5.114, "b": 3.044, "c": 3.881}, "sites": [["Co", "4c", 0.1772, 0.25, 0.1276], ["B", "4c", 0.0322, 0.25, 0.6251]], "relaxed_in": "r²SCAN", "starting_structure": "a measured one from the Crystallography Open Database"}, "ground_state": {"method": "r²SCAN", "program": "our DFT code", "energy_above_hull_meV_per_atom": 0, "magnetic_order": "none"}, "notes_on_the_results": {"notes": ["The remaining notes are on the crystal's structure and ground state.", "The ground state's bands, in r²SCAN, touch or overlap only slightly, and that functional can close a real gap."]}, "run_times": {"this_property": ["Our DFT code, r²SCAN single point with Bader charges (8 atoms, 1,386 k-points): 30 s on 4 vCPUs (AMD EPYC)."]}}